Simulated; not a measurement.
{"formula": "TlCuNpBr6", "space_group": "P-31c", "property": "relaxed structure and formation energy", "method": {"name": "r²SCAN+U+rVV10 (U = 3 eV on Cu)", "program": "dft", "known_error": "On oxides, oxysalts and halides of mono- and divalent Cu in our tests, each left out of the fit of its elements' energies, it missed measured formation enthalpies by 0.02 eV per atom on average."}, "notes": ["A learned potential took the relaxation's first steps, and DFT finished it. No distortion of lower symmetry was looked for, except any that an order of spins or orbitals brings, so the crystal may be unstable against one.", "The values with spin–orbit coupling rest on a further run, with no atom moved and the spins started along c. All the others leave it out. With Pa to Cm we haven't tested the coupling's effect on the formation energy against measurement, and it can differ much between functionals and between programs.", "The hull is built from a list of measured and predicted phases of these elements, in the same method. Most of those were relaxed by a learned potential and then loosely by DFT, which in a few left the potential's cell as it was.", "The energies of the metals with a U, and of O₂, F₂ and Cl₂, each have a shift that is fitted to measured formation enthalpies.", "Our list of phases has no other structure of this formula, so none was compared.", "A partly filled 5f shell has several states in r²SCAN, and a calculation can end in one that is up to 0.1 eV per atom above the lowest, with another gap and another ranking of the magnetic orders.", "The moments on neptunium are the spins alone, without the orbital moment, which opposes the spin and is usually as large or larger. The real moments on neptunium, and their order, may be quite different, or they may vanish.", "Neptunium has no stable isotope, so this crystal is radioactive.", "r²SCAN+U+rVV10 can choose the wrong magnetic order, or give one to a crystal that really has none."], "caution": "Some of these results are doubtful; see the notes after them.", "structure": {"cell": {"a": 6.934, "c": 14.385}, "sites": [["Tl", "2b", 0, 0, 0], ["Cu", "2c", "1/3", "2/3", 0.25], ["Np", "2d", "2/3", "1/3", 0.25], ["Br", "12i", 0.0101, 0.3685, 0.1395]], "relaxed_in": "r²SCAN+U+rVV10 (U = 3 eV on Cu)", "before_relaxation": {"source": "a calculated one from the Alexandria database", "space_group": "P-31c", "cell": {"a": 7.043, "c": 14.991}, "sites": [["Tl", "2b", 0, 0, 0], ["Cu", "2c", "1/3", "2/3", 0.25], ["Np", "2d", "2/3", "1/3", 0.25], ["Br", "12i", 0.0112, 0.3693, 0.1442]]}}, "values": {"formation_energy_eV_per_atom": -1.203, "energy_above_hull_meV_per_atom": 56, "band_gap_eV": 0.77, "gap_is_direct": false, "least_direct_gap_eV": 0.78, "density_g_per_cm3": 5.46, "volume_Å3_per_atom": 33.28, "magnetic_order": "ferromagnetic", "kind_of_order_is_decided_in_this_method": false, "net_moment_μB_per_formula_unit": 3.0, "formation_energy_with_spin_orbit_eV_per_atom": -1.178, "band_gap_with_spin_orbit_eV": 0.73, "dimensions_of_bonding": 3, "is_polar": false, "nearest_neighbours_Å": {"Cu–Br": 2.68, "Np–Br": 2.77, "Tl–Br": 3.22}, "neighbours": {"Tl": "6 Br at 3.22 Å [TlBr₆ octahedron, angles 85 to 95°]", "Cu": "6 Br at 2.68 Å [CuBr₆ octahedron, angles 87 to 96°]", "Np": "6 Br at 2.77 Å [NpBr₆ octahedron, angles 84 to 96°]", "Br": "1 Cu at 2.68 Å, 1 Np at 2.77 Å and 1 Tl at 3.22 Å"}, "lowest_mixture_of_other_formulas": [{"formula": "Tl2NpBr6", "space_group": "P2_1/c", "share_of_atoms": 0.5, "formation_energy_eV_per_atom": -1.379, "structure_is_from": "Alexandria"}, {"formula": "Cu2NpBr6", "space_group": "P2_1/c", "share_of_atoms": 0.5, "formation_energy_eV_per_atom": -1.137, "structure_is_from": "Alexandria"}], "energy_above_that_mixture_meV_per_atom": 56}, "notes_on_the_results": {"notes": ["The lowest orders that were compared lie within 1 meV per magnetic atom of each other, so in this method the crystal would order only below about 10 K, if at all, unless other pairs of spins couple more strongly.", "Through its 6 Br, Tl shares corners with 6 Cu and 6 Np. Through its 6 Br, Cu shares edges with 3 Np, and corners with 6 Tl. Through its 6 Br, Np shares edges with 3 Cu, and corners with 6 Tl.", "The formation energy is relative to hcp Tl, Cu's fitted energy, α-Np and solid Br₂.", "The magnetic order is undecided, since the lowest states are too close to rank with confidence.", "Occupations of the d shells' natural orbitals, out of 1 for each spin, with U = 3 eV on Cu: Cu, 1.00 × 2, 0.99 × 3 in both spins.", "The band gap is indirect, from a point near k = (0.34, 0.32, 0.47) to M. Both edges of the gap belong to the majority spin. The least direct gap within one spin lies at a point near k = (0.34, 0.32, 0.47). r²SCAN puts the filled 5f levels of neptunium too high and the empty ones too low, so the real gap may be much wider than r²SCAN's, as it was by 1.5 to 2 eV in our tests of three dioxides. Here k is in the reciprocal axes of the conventional cell.", "Spin–orbit coupling changes the gap by at most a third, and on average narrows the direct gaps by under a third of the least one, so the bands are taken not to be inverted by it."]}, "run_times": {"relaxation_and_ground_state": ["The learned potential PET-OMat, first guess at the structure, which DFT may not use (18 atoms): 9 s on 4 vCPUs (AMD EPYC).", "r²SCAN+U+rVV10 single point, 10 runs (spin-polarised): from 15 s (18 atoms, 50 k-points, light settings) to 4.6 min (36 atoms, 36 k-points, light settings) on 16 vCPUs, summing to 10 min.", "r²SCAN+U+rVV10 relaxation, 3 runs (18 atoms, spin-polarised): from 59 s (75 k-points, 2 steps) to 4.3 min (48 k-points, 11 steps) on 16 vCPUs, summing to 7.7 min.", "r²SCAN+U+rVV10 single point with band energies, 4 runs (18 atoms, spin-polarised): from 61 s (32 k-points, bands at 11 k-points) to 3.6 min (75 k-points, bands at 37 k-points) on 16 vCPUs (Intel Xeon), summing to 7.6 min.", "r²SCAN+U+rVV10+SOC single point with band energies, 2 runs (18 atoms, 32 k-points): 2.1 min (bands at 11 k-points) and 25 min (with a search for the band edges over many further k-points) on 16 vCPUs.", "Together these used 14 vCPU-hours."]}}